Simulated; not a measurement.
{"formula": "In3Ta3O6(BO3)2", "space_group": "P-62m", "property": "Bader charges", "method": {"name": "r²SCAN, with Bader's analysis of the density", "program": "our DFT code", "known_error": "In our tests on over 100 crystals, our DFT code's and VASP's mean charges of an element differed by 0.01 e in the median, and by about 0.3 e at most, in perchlorates, where our DFT code's match a calculation with all the electrons."}, "notes": ["Sites are numbered by element in the order of the structure's list, and are given only where an element's atoms differ by 0.05 e or more.", "A Bader charge is not an oxidation state: in a salt it's usually smaller, and in an alloy it also counts how the atoms share the space.", "Our own script averages the atoms' charges, and gives any maximum of the density on a bond between two like atoms of a non-metal or metalloid to those atoms.", "The values leave out spin–orbit coupling.", "The remaining notes are on the crystal's structure and ground state.", "The gap in r²SCAN is typically 20 to 30% too narrow, by our tests."], "values": {"mean_charges_e": {"In": 0.88, "Ta": 3.08, "B": 2.42, "O": -1.39}, "charges_of_unlike_sites_e": {"O1": -1.26, "O2": -1.26, "O3": -1.52}, "mean_basin_volumes_Å3": {"In": 23.4, "Ta": 8.9, "B": 1.7, "O": 13.9}}, "structure": {"cell": {"a": 8.85, "c": 3.94}, "sites": [["In", "3f", 0.393, 0, 0], ["Ta", "3g", 0.7522, 0, 0.5], ["B", "2d", "1/3", "2/3", 0.5], ["O", "3f", 0.7414, 0, 0], ["O", "3g", 0.1772, 0, 0.5], ["O", "6k", 0.1917, 0.6909, 0.5]], "relaxed_in": "r²SCAN", "starting_structure": "a calculated one from the Open Quantum Materials Database"}, "ground_state": {"method": "r²SCAN", "program": "our DFT code", "energy_above_hull_meV_per_atom": 117, "magnetic_order": "none"}, "run_times": {"this_property": ["Our DFT code, r²SCAN single point with Bader charges (20 atoms, 250 k-points): 43 s on 4 vCPUs (AMD EPYC)."]}}